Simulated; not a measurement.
{"formula": "PdCu5Al6", "space_group": "Cmmm", "property": "Bader charges", "method": {"name": "r²SCAN, with Bader's analysis of the density", "program": "our DFT code", "known_error": "In our tests on over 100 crystals, our DFT code's and VASP's mean charges of an element differed by 0.01 e in the median, and by about 0.3 e at most, in perchlorates, where our DFT code's match a calculation with all the electrons."}, "notes": ["Sites are numbered by element in the order of the structure's list, and are given only where an element's atoms differ by 0.05 e or more.", "A Bader charge is not an oxidation state: in a salt it's usually smaller, and in an alloy it also counts how the atoms share the space.", "Our own script averages the atoms' charges, and gives any maximum of the density on a bond between two like atoms of a non-metal or metalloid to those atoms.", "Electrons between the atoms, as in an electride, count as an atom's unless the density has a maximum there."], "structure": {"cell": {"a": 4.245, "b": 12.659, "c": 5.863}, "sites": [["Pd", "2a", 0, 0, 0], ["Cu", "2d", 0, 0, 0.5], ["Cu", "4i", 0, 0.3336, 0], ["Cu", "4j", 0, 0.3329, 0.5], ["Al", "4l", 0, 0.5, 0.2567], ["Al", "8n", 0, 0.169, 0.251]], "relaxed_in": "r²SCAN", "starting_structure": "a calculated one from the Alexandria database"}, "values": {"mean_charges_e": {"Pd": -2.39, "Cu": -1.41, "Al": 1.57}, "charges_of_unlike_sites_e": {"Cu1": -1.25, "Cu2": -1.33, "Cu3": -1.57, "Al1": 1.61, "Al2": 1.55}, "mean_basin_volumes_Å3": {"Pd": 23.6, "Cu": 17.7, "Al": 7.6}}, "ground_state": {"method": "r²SCAN", "program": "our DFT code", "energy_above_hull_meV_per_atom": 41, "magnetic_order": "none"}, "run_times": {"this_property": ["Our DFT code, r²SCAN single point with Bader charges (12 atoms, 576 k-points): 67 s on 4 vCPUs (AMD EPYC)."]}}